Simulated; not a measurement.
{"formula": "Sr2CoWO6", "space_group": "C2/m", "property": "band gap and magnetic moments under pressure", "method": {"name": "r²SCAN+U (U = 2.3 eV on Co and 3 eV on W), from cells of slightly less and more volume with the shape and atoms relaxed, at 0 K", "program": "dft", "known_error": "In our tests of r²SCAN on nine mostly stiff crystals without moments, the gap's dE/d ln V was on average 1.0 eV from the measured one and its dE/dP 7 meV per GPa, though a soft crystal's error per GPa can be many times that, and those tests say nothing of a magnet's slopes."}, "notes": ["The slopes leave out spin–orbit coupling, which can change them.", "The remaining notes are on the crystal's structure and ground state.", "A measured crystal that otherwise matches it is reported with a distortion to a lower symmetry, which the calculated one lacks.", "In our tests on oxides, the gap in r²SCAN with a U missed measured ones by 0.5 eV on average, and was about as often too wide as too narrow.", "r²SCAN+U can choose the wrong magnetic order, or give one to a crystal that really has none."], "caution": "Some of these results are doubtful; see the notes after them.", "values": {"gap_slope_with_pressure_meV_per_GPa": -25.3, "gap_slope_with_log_volume_eV": 3.78, "least_direct_gap_slope_with_log_volume_eV": 3.17, "log_moment_slope_with_log_volume": 0.0, "hydrostatic_bulk_modulus_GPa": 149}, "structure": {"cell": {"a": 9.719, "b": 5.596, "c": 5.647, "beta": 125.54}, "sites": [["Sr", "4i", 0.2512, 0, 0.7467], ["Co", "2a", 0, 0, 0], ["W", "2d", 0, 0.5, 0.5], ["O", "4i", 0.2608, 0, 0.2042], ["O", "8j", 0.03, 0.2595, 0.2917]], "relaxed_in": "r²SCAN+U (U = 2.3 eV on Co and 3 eV on W)", "starting_structure": "a calculated one from the Materials Project"}, "ground_state": {"method": "r²SCAN+U", "program": "dft", "energy_above_hull_meV_per_atom": 0, "band_gap_eV": 2.5, "band_gap_with_spin_orbit_eV": 2.48, "magnetic_order": "antiferromagnetic"}, "notes_on_the_results": {"notes": ["With 2% less and more volume (steps of 0.02 in ln V), and the shape and atoms relaxed, in the same magnetic order, the pressure changes by +3.13 and −2.85 GPa, which is a bulk modulus of 149 GPa. Each 1% of volume changes a by 0.33%, b by 0.36% and c by 0.28%, and the angles too.", "The r²SCAN+U gap changes by −76 meV when squeezed and by +75 meV when stretched, so dE/d ln V is 3.78 eV and dE/dP is −25.3 meV per GPa.", "The least direct gap changes by −63 meV when squeezed and by +64 meV when stretched, so its dE/d ln V is 3.17 eV and its dE/dP is −21.2 meV per GPa.", "The integral of the spin density's size, which is 0.30 μB per atom, changes by 0.00% when squeezed and by 0.00% when stretched, so d ln m/d ln V is 0.00.", "Its elastic constants didn't settle whether the structure is mechanically stable, and these results are for it with its symmetry kept."]}, "run_times": {"this_property": ["r²SCAN+U relaxation in a fixed cell, 7 runs (20 atoms, 192 k-points, spin-polarised): from 23 s (2 steps) to 80 s (3 steps) on 16 vCPUs, summing to 6.2 min.", "r²SCAN+U single point with band energies, 3 runs (20 atoms, 192 k-points, spin-polarised): from 40 s (bands at 62 k-points) to 68 s (bands at 51 k-points) on 16 vCPUs (Intel Xeon), summing to 2.6 min.", "Together these used 2.3 vCPU-hours."]}}